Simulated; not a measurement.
{"formula": "TiRuIrIn", "space_group": "F-43m", "property": "Mössbauer parameters", "of": {"nucleus": "193Ir"}, "method": {"name": "r²SCAN", "program": "dft", "known_error": "In our tests its isomer shifts missed 7 measured ones by 0.12 mm/s on average, of a range of 2.5, but none was in an alloy."}, "notes": ["The parameters are for atoms at rest. They are calculated with harder PAW data than usual. Velocities are for the γ ray of 73 keV.", "The isomer shift is against Ir metal, from the density at the nucleus by a straight line that is fitted to the measured shifts of 7 sites. So few sites make the known error itself unsure, and five of them are complex ions, which we calculated in salts of our own choice.", "The values leave out spin–orbit coupling."], "caution": "The crystal's structure or ground state is in some doubt; see the notes after the results.", "values": {"sites": {"Ir": {"isomer_shift_mm_per_s": -0.25, "quadrupole_splitting_mm_per_s": 0}}}, "structure": {"cell": {"a": 6.279}, "sites": [["Ti", "4a", 0, 0, 0], ["Ru", "4c", 0.25, 0.25, 0.25], ["Ir", "4d", 0.75, 0.75, 0.75], ["In", "4b", 0.5, 0.5, 0.5]], "relaxed_in": "r²SCAN", "starting_structure": "a calculated one from the Alexandria database"}, "ground_state": {"method": "r²SCAN", "program": "dft", "energy_above_hull_meV_per_atom": 0, "magnetic_order": "none"}, "notes_on_the_results": {"notes": ["By Löwdin's projections, Ir's d orbitals hold 8.09 electrons. These counts move charge from anions to cations, so they compare only between sites with like neighbours, and to about 0.03 electron.", "The remaining notes are on the crystal's structure and ground state.", "The ground state's bands, in r²SCAN, touch or overlap only slightly, and that functional can close a real gap."]}, "run_times": {"this_property": ["r²SCAN single point with electric field gradients, 2 runs (4 atoms, 800 eV cutoff): 37 s (19×19×19 k-mesh) and 92 s (25×25×25 k-mesh) on 4 vCPUs (AMD EPYC).", "r²SCAN single point (4 atoms, 15×15×15 k-mesh): 13 s on 4 vCPUs (AMD EPYC).", "Together these used 9.5 vCPU-minutes."]}}